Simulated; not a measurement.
{"formula": "RbHfF5", "space_group": "Cmce", "property": "point defect", "of": {"defect": "Al on Hf's site"}, "method": {"name": "DD-RSH-CAM supercell at one k-point, with the atoms held where r²SCAN left them after a search in PBEsol, and corrected for its size", "program": "VASP 6.6.1, with our DFT code for the band gap and the permittivities, and pydefect 0.10.1 for the correction", "known_error": "Four deep acceptors' levels were 0.4 to 1.2 eV deeper than measured."}, "notes": ["Charges from +3 to −1 were calculated, in a supercell of 84 atoms whose images lie 11.1 Å apart. There, at one mean-value k-point, away from Γ, VASP relaxed 20 defect structures with PBEsol, and then, with r²SCAN, the best at each charge that the defect held. A relaxation stops, often at its first step in the second functional, once it is predicted to gain under 4 meV more in the first or 8 meV in the second, and that gain is counted. One that runs out of steps may have up to 50 meV left. The size correction (after Kumagai and Oba) uses a static permittivity of 6.3 to 9.2 by axis.", "Only the nearest neighbours are listed, so longer bonds may be left out.", "The remaining notes are on the crystal's structure and ground state.", "The gap of a halide in r²SCAN is typically 25 to 35% too narrow, by our tests."], "caution": "Some of these results are doubtful; see the notes after them.", "values": {"host_band_gap_eV": 13.19, "stable_charges": null, "transition_levels": [{"charges": "+2/0", "above_valence_band_eV": null, "below_conduction_band_eV": null}, {"charges": "0/-1", "above_valence_band_eV": 4.26, "below_conduction_band_eV": 8.94}]}, "structure": {"cell": {"a": 13.326, "b": 7.921, "c": 7.917}, "sites": [["Rb", "8d", 0.2033, 0, 0], ["Hf", "8f", 0, 0.1621, 0.3385], ["F", "8d", 0.4121, 0, 0], ["F", "8f", 0, 0.063, 0.7907], ["F", "8f", 0, 0.2096, 0.0643], ["F", "16g", 0.1443, 0.2142, 0.2895]], "relaxed_in": "r²SCAN", "starting_structure": "a measured one from the Crystallography Open Database"}, "ground_state": {"method": "r²SCAN", "program": "our DFT code", "energy_above_hull_meV_per_atom": 0, "magnetic_order": "none"}, "notes_on_the_results": {"notes": ["VASP then ran DD-RSH-CAM on four of the defect's structures and on the perfect cell, with the atoms held. Those are the states that were stable in r²SCAN or might become so, and the hybrid hasn't tested any other charge. The valence-band top is the perfect cell's highest level, moved by r²SCAN's step from its k-point to the true top, and the gap of 13.2 eV is DD-RSH-CAM's by our DFT code. These values leave out spin–orbit coupling, which narrows the ground state's gap by 0.03 eV. DD-RSH-CAM's share of exact exchange falls from 100% at short range to 44% at long range, which is the inverse of the crystal's electronic permittivity, and is half way between at 0.3 Å. Where a band edge is made of d levels whose shell isn't full, DD-RSH-CAM's gap can be far too wide: by 1 to 3 eV in the monoxides from MnO to NiO (Liu et al., 2020, J. Phys.: Condens. Matter 32, 015502). In our tests it is 0.7 eV too wide in TiO₂, whose shell is empty, and in LiCoO₂, whose cobalt has no moment, it is 6.5 eV where HSE06 gives 4.2.", "As the Fermi level rises through the gap, the defect's charge seems to go from +2 to 0, then −1. (+2/0) isn't settled: at a charge of +1, a further electron may well be held like the one before it, but this method can't show by how much. Whatever that state's energy, the charges +2 and 0 cross 3.05 eV above the valence-band top and 10.14 eV below the conduction-band bottom. The charge of 0 may not be stable at all, since the state at a charge of +1 may lie lower. (0/−1) lies 4.26 eV above the valence-band top and 8.94 eV below the conduction-band bottom.", "Counting from the valence-band top, the study from r²SCAN's energies, in HSE06's gap of 9.1 eV, has (+2/0) unsettled at 0.34 eV; (0/−1) at 3.02 eV. That puts (0/−1) 6.09 eV below HSE06's conduction-band bottom. That study's energy at a charge of 0 isn't plain r²SCAN's, whose self-interaction tends to spread a carrier. The trapped hole's energy is taken from its orbital, as calculated in the same structure without that carrier.", "At a charge of −1, it has 6 F at 1.76 to 1.89 Å, where Hf had 8 F at 2.00 to 2.21 Å (of which 2 F are now 2.87 Å away), and lies 0.5 Å off the site. At a charge of 0, with one unpaired electron and 74% of the atoms' spin on one F, it has 6 F at 1.73 to 1.92 Å, where Hf had 8 F at 2.00 to 2.21 Å (of which 2 F are now 2.82 to 2.98 Å away), and lies 0.6 Å off the site. At a charge of +2, with one unpaired electron and 94% of the atoms' spin on two F, it has 6 F at 1.71 to 2.03 Å, where Hf had 8 F at 2.00 to 2.21 Å (of which 2 F are now 2.94 to 2.97 Å away), and lies 0.7 Å off the site, and one F atom has moved 1.1 Å towards the defect's site, and two F have formed a bond of 1.63 Å.", "At a charge of +2, DD-RSH-CAM leaves a force of 3.0 eV/Å, net of any in the perfect cell, on an atom, so that state might gain up to some tenths of an eV by relaxing. With self-interaction taken out, the study in r²SCAN traps a hole 3.02 eV from the valence-band top, at a charge of 0. Methods can differ by half an eV or more on such a carrier, even on one structure.", "The remaining notes are on the crystal's structure and ground state.", "The crystal's relaxation began in space group P2_1/c with 28 atoms in the primitive cell, and ended within 0.03 Å of the higher symmetry of space group Cmce."]}, "run_times": {"this_property": ["Our DFT code, r²SCAN DFPT permittivity and Born charges with their ground state (28 atoms, 3×3×3 k-mesh, further k-points of its own for the field's response): 33 s on 16 vCPUs (AMD EPYC).", "Our DFT code, RPA@r²SCAN dielectric matrix at one q-point with its ground state (28 atoms, 1 k-point, 1,743 empty bands, 150 eV screening cutoff): 57 s on 16 vCPUs (Intel Xeon).", "Our DFT code, DD-RSH-CAM single point (28 atoms, 20 k-points): 3.5 min on 16 vCPUs (Intel Xeon).", "Our DFT code, DD-RSH-CAM's screened stand-in single point with band energies (28 atoms, 20 k-points, bands at 3 k-points): 4.9 min on 16 vCPUs (Intel Xeon).", "Our DFT code, r²SCAN single point (28 atoms, 3×3×3 k-mesh): 22 s on 4 vCPUs (Intel Xeon).", "Our DFT code, r²SCAN single point (28 atoms, 90 k-points): 8 s on 16 vCPUs (AMD EPYC).", "Our DFT code, HSE06 single point with band energies (28 atoms, 20 k-points, bands at 3 k-points): 3.7 min on 16 vCPUs (AMD EPYC).", "Our DFT code, r²SCAN single point with band energies (28 atoms, 48 k-points, bands at 4 k-points): 14 s on 16 vCPUs (Intel Xeon).", "Our DFT code, r²SCAN DFPT Γ-point phonons, permittivity and Born charges with their ground state (28 atoms, 3×3×3 k-mesh, further k-points of its own for the field's response): 77 s on 16 vCPUs (AMD EPYC).", "pydefect, finite-size charge corrections, 32 runs: 2 to 6 s each on 4 vCPUs, summing to 99 s.", "Its runs, timed or not, include those on the perfect crystal, and the semilocal search for the defect's structures."]}}